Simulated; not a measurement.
{"guest": "B", "face": "CoSi₂(111)", "about": "B in place of Co, from the face inwards. That bears on whether it gathers at the face of a growing film of CoSi2, or is buried in it. The face was cut from the crystal with a = 5.35 Å, with Si outermost. ", "method": "Plane-wave PAW DFT in VASP 6.6.1, with its usual datasets at 450 eV. rev-vdW-DF2 made the structures, from the proposals of the learned potential PET-MAD. RPBE, BEEF-vdW and r²SCAN+rVV10 are single points on those, with all lengths scaled to each one's own lattice. The face is an ideal one, in a small cell with no other defect, and energies are electronic unless they say otherwise. The slab is Co16Si32, 10.7 Å thick with its lowest 12 atoms held, in a cell of 0.50 nm² by 24.3 Å. Its k-mesh is 3×3 for structures and 5×5 for energies, which are extrapolated from a Gaussian smearing of 0.2 eV, and have a dipole correction. The slab's runs have no spin, and each state was tested for a magnet from one start in rev-vdW-DF2. Against rev-vdW-DF2's, lengths are +0.7% in RPBE, +0.2% in BEEF-vdW, -0.7% in r²SCAN+rVV10. The guest is counted from BH3 less 3/2 H2, in the gas, and the atom that it replaces from ferromagnetic solid Co, which needn't be in equilibrium with this compound.", "search": "One Co atom was replaced in each of 2 of its planes. At each site, PET-MAD relaxed 32 starts up to 1.5 Å off the site, and DFT the lowest one or two that stayed within 2.4 Å of it and left the other atoms on theirs. Any structure in which whole planes of the film had slid was set aside, even if lower, since these values are for the unfaulted film. The guest may be lower between the atoms, on top of the face, or where a neighbour has filled the site, none of which is sought here, and nor is any barrier.", "known_errors": ["Our check against measurements, mostly quoted ones, had only lone atoms in pure metals, with no halogen and only two on a lattice site. It added the interstitials' zero-point energies. For the deepest H's energy against the enthalpy of solution in the bulk, in 14 cases (H), rev-vdW-DF2 was off by a mean 0.11 eV (24% of their mean size), and by 21% in the changes between them, which met our mark. The first figure is 42% in RPBE, 52% in BEEF-vdW and 23% in r²SCAN+rVV10. For the face's state against the deepest, beside the enthalpy of segregation, in 15 cases (C, S, Si and H), rev-vdW-DF2 was off by a mean 0.29 eV (23% of their mean size), and by 56% in the changes between them, which missed our mark. The first figure is 25% in RPBE, 25% in BEEF-vdW and 30% in r²SCAN+rVV10. Those on a lattice site were off by 0.70 eV (50%) and 0.75 eV (79%), against measurements that we had marked beforehand as weak.", "In random samples, the differences between a case's states and tops moved by a mean 0.01 eV (1% of their mean size) and at most 0.10 eV, in 174 cases, with two more k-points each way in rev-vdW-DF2. Lone atoms' formation energies then moved by a mean 0.01 eV (1% of their mean size) and at most 0.14 eV, in 171 cases. The Bader charges' grid wasn't tested.", "Our DFT code, a second code with its own datasets, differed on the energies between states and tops by a mean 0.02 eV (1% of their mean size) and at most 0.14 eV, in 122 cases, and in r²SCAN+rVV10 by a mean 0.02 eV (1% of their mean size) and at most 0.15 eV, in 122 cases. It didn't repeat the formation energies.", "On lattice sites, a larger slab moved those differences in rev-vdW-DF2 by a mean 0.11 eV (13% of their mean size) and at most 0.53 eV, in 18 cases, and the formation energies by a mean 0.09 eV (5% of their mean size) and at most 0.59 eV, in 20 cases.", "Between the atoms, a larger slab moved those differences in rev-vdW-DF2 by a mean 0.08 eV (4% of their mean size) and at most 0.37 eV, in 9 cases, and the formation energies by a mean 0.05 eV (4% of their mean size) and at most 0.20 eV, in 9 cases.", "With three times the starts, on the same potential, 1 of 119 states and 1 of 15 tops were new or over 0.05 eV lower."], "sites": [{"site_under_the_outermost_atoms_Å": 0.7, "the_guest_lies": "in the site", "formation_energy_eV": {"rev-vdW-DF2": 0.33, "RPBE": 0.54, "BEEF-vdW": 0.42, "r²SCAN+rVV10": 0.1, "range": "0.44 eV, 127% of their mean size", "signs": "agree"}, "energy_over_that_at_3.8_Å_eV": {"rev-vdW-DF2": -0.27, "RPBE": -0.26, "BEEF-vdW": -0.29, "r²SCAN+rVV10": -0.3, "range": "0.04 eV, 14% of their mean size", "signs": "agree"}, "in_rev-vdW-DF2": {"move_off_the_site_Å": 0.02, "height_over_the_clean_face's_outermost_atoms_Å": -0.67, "nearest_neighbours_Å": {"Si": [2.27, 2.27, 2.27, 2.3, 2.3, 2.3, 2.33]}, "bader_charge_e": -1.21, "largest_move_of_a_film_atom_Å": 0.06, "it_and_its_neighbours_Å": "B 0.00 0.00 -0.67; Si -1.88 -1.08 0.02; Si 1.88 -1.08 0.02; Si 0.00 2.17 0.02; Si 0.00 -2.17 -1.45; Si 1.88 1.08 -1.45; Si -1.88 1.08 -1.45; Si 0.00 0.00 -3.00"}}, {"site_under_the_outermost_atoms_Å": 3.8, "the_guest_lies": "in the site", "formation_energy_eV": {"rev-vdW-DF2": 0.6, "RPBE": 0.8, "BEEF-vdW": 0.72, "r²SCAN+rVV10": 0.4, "range": "0.40 eV, 63% of their mean size", "signs": "agree"}, "in_rev-vdW-DF2": {"move_off_the_site_Å": 0.01, "height_over_the_clean_face's_outermost_atoms_Å": -3.77, "nearest_neighbours_Å": {"Si": [2.27, 2.28, 2.32, 2.32, 2.32, 2.33, 2.33, 2.33]}, "bader_charge_e": -1.34, "largest_move_of_a_film_atom_Å": 0.08, "it_and_its_neighbours_Å": "B 0.00 0.00 -3.77; Si 0.00 0.00 -6.04; Si 0.00 0.00 -1.49; Si 0.00 -2.19 -4.54; Si -1.90 1.10 -4.54; Si 1.90 1.10 -4.54; Si -1.91 -1.10 -3.01; Si 1.91 -1.10 -3.01; Si 0.00 2.21 -3.01"}}], "run_times": ["rev-vdW-DF2 single points on a crystal at several volumes in VASP, 2 runs (2 to 3 atoms): 390 to 432 s each on 16 vCPUs (AMD EPYC).", "RPBE single points on a crystal at several volumes in VASP, 2 runs (2 to 3 atoms): 37 to 76 s each on 16 vCPUs (AMD EPYC).", "BEEF-vdW single points on a crystal at several volumes in VASP, 2 runs (2 to 3 atoms): 399 to 445 s each on 16 vCPUs (AMD EPYC).", "r²SCAN+rVV10 single points on a crystal at several volumes in VASP, 2 runs (2 to 3 atoms): 148 to 214 s each on 16 vCPUs (AMD EPYC).", "a search with the learned potential PET-MAD, 3 runs (48 atoms): 49 to 78 s each on 16 vCPUs (AMD EPYC).", "rev-vdW-DF2 relaxation of a slab in VASP, with the learned potential PET-MAD choosing the steps, 4 runs (48 atoms): 255 to 344 s each on 16 vCPUs (AMD EPYC).", "rev-vdW-DF2 single point on a slab in VASP, with Bader's charges by critic2, 3 runs (48 atoms): 359 to 617 s each on 16 vCPUs (AMD EPYC).", "RPBE, BEEF-vdW and r²SCAN+rVV10 single points on a slab in VASP, 3 runs (48 atoms): 1,640 to 2,286 s each on 16 vCPUs (AMD EPYC).", "rev-vdW-DF2 test for spin in VASP, 3 runs (48 atoms): 543 to 1,375 s each on 16 vCPUs (AMD EPYC, Intel Xeon).", "rev-vdW-DF2 relaxation of a molecule, and its single points in four functionals, in VASP, 2 runs (2 to 4 atoms): 132 to 462 s each on 16 vCPUs (AMD EPYC)."]}